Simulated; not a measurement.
{"reaction": "Ti(NiPr2)4 → TiH(NiPr2)3 + iPrN=CMe2", "what": "β-Hydride elimination from NiPr2 in tetrakis(diisopropylamido)titanium, in the gas", "ligands": {"NiPr2": "diisopropylamido"}, "about": "Each species is calculated as one uncharged molecule in vacuum, in its lowest form found, whatever its form in a real solid, liquid or vapour. Molecules are chosen to fill series, and some have never been made.", "series": ["β-Hydride elimination from NiPr2 in M(NiPr2)4, in the gas", "β-Hydride elimination from X in TiX4, in the gas", "β-Hydride elimination from NiPr2 in Ti(NiPr2)Z3, in the gas"], "method": {"program": "The DFT code, in Gaussian basis sets, with all electrons and scalar relativity (X2C).", "structures": "Shapes, conformers and spins were searched with the learned potential OrbMol-v2. The lowest few of each spin were then relaxed in PBE0-D3(BJ), which also gave the harmonic vibrations. That used x2c-TZVPPall on C and H, and the energies' basis on other atoms.", "energies": "Single points on those structures, each with a search for lower electronic states, in x2c-TZVPPall (quadruple zeta from K on) with added diffuse functions, and with no counterpoise correction. Open shells are unrestricted, and so is a singlet where that lowers it. Each species has the spin that is lowest in ωB97M-V, which is the main method. ωB97M(2) is a double hybrid.", "thermal_terms": "An ideal gas at 1 bar, of rigid rotors with PBE0-D3(BJ)'s unscaled harmonic vibrations. The entropy of modes under about 100 cm⁻¹ is damped by Grimme's formula. Only one conformer counts, so entropies and free energies of floppy molecules are rough. All the methods share these terms, and the spin–orbit shift.", "charges_and_bond_orders": "Intrinsic charges and spin populations come from the DFT code's own form of intrinsic atomic orbitals, and bond orders are Wiberg–Mayer indices in similar orbitals.", "spin_orbit_coupling": "Only degenerate radicals' first-order lowering is counted, from their PBE0 orbitals, or for a free atom from the DFT code's built-in PBE atom."}, "check_against_measurements": "This kind of step is unchecked, as the check had no such case. On 16 measured enthalpies of reductive elimination (of H2, CH4, SiH4 or a halogen, mostly from groups 13 and 14), ωB97M-V is off by a mean of 11 kJ/mol (3.7%), and passes the marks that were set beforehand.", "check_of_the_search": "Of 139 random reactions that were searched again, with 2.5 times the effort and other random starts, 0 of 263 species and 2 of 32 saddles came out over 4 kJ/mol lower. The largest fall in a barrier was 41 kJ/mol (13%). The reaction enthalpies moved by a mean of 0.1 kJ/mol (0.04%). That leaves out 1 whose repeat hadn't ended.", "products_less_reactants": {"enthalpy_at_298_K_kJ_per_mol": {"ωB97M-V": 112.2, "PBE0-D3(BJ)": 114.2, "r²SCAN-D4": 111.0, "ωB97M(2)": 118.6}, "agreement": "The 4 values agree on its sign. They span 8 kJ/mol, or 7% of ωB97M-V's.", "its_parts_kJ_per_mol": {"ωB97M-V electronic energy": 137.1, "spin–orbit shift": 0.0, "PBE0-D3(BJ) zero-point energy": -30.1, "heating to 298 K": 5.2}, "PBE0-D3(BJ)_entropy_at_298_K_J_per_mol_K": 258, "ωB97M-V_Gibbs_energy_at_1_bar_kJ_per_mol": {"298 K": 35, "500 K": -15, "700 K": -64}, "D3(BJ)_dispersion's_part_of_PBE0's_value_kJ_per_mol": 60.7}, "barrier": {"path": "One step, in the reactant's spin, in which a hydrogen moves from the ligand's β carbon to the centre, through a four-membered ring. No other mechanism was searched, and one may be faster.", "search": "It's the lowest found in 48 tries with the learned potential OrbMol-v2, refined in PBE0-D3(BJ). It was followed downhill to both sides in PBE0-D3(BJ) too.", "check_against_measurements": "This reaction counts as unchecked, as the check had too few cases like it. A check on 9 measured activation energies (of β-hydride elimination from alkyls of B, Al and Ga, and of the decay of SiH4, Si2H6 and GeH4) missed its marks, as only 5 gave a saddle in PBE0. With ωB97M-V added for such saddles, 9 of the same cases give one, and ωB97M-V is off by a mean of 10 kJ/mol (6.3%), and most on Si2H6, whose saddle lies under its products. Its changes between like molecules are 83% off, and too few are clear for a verdict.", "from_the_separate_reactants_to_the_saddle_without_tunnelling": {"enthalpy_at_298_K_kJ_per_mol": {"ωB97M-V": 194.6, "PBE0-D3(BJ)": 192.2, "r²SCAN-D4": 186.3, "ωB97M(2)": 193.6}, "agreement": "The 4 values agree on its sign. They span 8 kJ/mol, or 4% of ωB97M-V's.", "its_parts_kJ_per_mol": {"ωB97M-V electronic energy": 211.4, "spin–orbit shift": 0.0, "PBE0-D3(BJ) zero-point energy": -17.3, "heating to 298 K": 0.5}, "PBE0-D3(BJ)_entropy_at_298_K_J_per_mol_K": 12, "ωB97M-V_Gibbs_energy_at_1_bar_kJ_per_mol": {"298 K": 191, "500 K": 190, "700 K": 188}, "D3(BJ)_dispersion's_part_of_PBE0's_value_kJ_per_mol": 1.2}, "saddle_in_PBE0-D3(BJ)": {"imaginary_wavenumber_cm⁻¹": 219, "breaking": [{"bond": "C–H", "length_Å": 1.835, "order": 0.19}, {"bond": "Ti–N", "length_Å": 2.668, "order": 0.2}], "forming": [{"bond": "Ti–H", "length_Å": 1.773, "order": 0.54}], "moving_hydrogen's_intrinsic_charge_e": -0.29, "centre's_intrinsic_charge_e": 1.25, "atoms_Å": "Ti 0.000 0.000 0.000; C -2.021 1.313 3.295; C -2.253 0.888 1.845; C -3.735 0.578 1.643; N -1.329 -0.123 1.353; C -1.397 -1.521 1.741; C -2.585 -2.310 1.187; C -1.233 -1.806 3.233; H -2.583 2.227 3.501; H -0.969 1.510 3.492; H -2.361 0.555 4.001; H -2.032 1.761 1.226; H -4.092 -0.165 2.358; H -4.319 1.487 1.804; H -3.940 0.217 0.636; H -0.513 -1.974 1.258; H -3.512 -2.073 1.706; H -2.408 -3.381 1.314; H -2.713 -2.107 0.124; H -1.020 -2.866 3.389; H -2.149 -1.573 3.778; H -0.420 -1.226 3.666; C -3.139 2.114 -1.590; C -2.074 1.025 -1.690; C -2.036 0.472 -3.114; N -0.757 1.360 -1.129; C -0.117 2.625 -1.484; C -0.685 3.851 -0.762; C -0.004 2.906 -2.980; H -2.956 2.932 -2.289; H -4.111 1.684 -1.844; H -3.207 2.528 -0.585; H -2.430 0.199 -1.068; H -1.258 -0.285 -3.199; H -2.995 0.006 -3.353; H -1.850 1.245 -3.859; H 0.904 2.520 -1.119; H 0.013 4.686 -0.858; H -0.819 3.646 0.301; H -1.640 4.178 -1.170; H 0.413 2.051 -3.513; H 0.658 3.761 -3.138; H -0.967 3.154 -3.429; C 1.632 1.232 3.070; C 1.293 1.853 1.717; C 1.891 3.255 1.630; N 1.583 0.973 0.572; C 2.884 1.180 -0.048; C 2.960 0.544 -1.423; C 4.081 0.717 0.779; H 1.373 1.919 3.880; H 1.066 0.313 3.220; H 2.691 0.993 3.157; H 0.206 1.998 1.716; H 2.974 3.251 1.770; H 1.461 3.870 2.423; H 1.669 3.738 0.680; H 3.009 2.261 -0.203; H 2.127 0.870 -2.051; H 2.943 -0.541 -1.338; H 3.885 0.843 -1.921; H 4.025 -0.356 0.956; H 5.007 0.925 0.237; H 4.143 1.224 1.741; C 0.932 -1.998 -2.629; C 0.662 -2.486 -1.231; C -0.269 -3.671 -1.210; N 1.510 -2.181 -0.288; C 1.651 -3.072 0.858; C 2.596 -4.210 0.483; C 2.193 -2.329 2.061; H 1.345 -0.995 -2.652; H 0.032 -2.031 -3.240; H 1.675 -2.673 -3.070; H -0.665 -1.226 -1.095; H 0.257 -4.537 -1.624; H -1.132 -3.471 -1.843; H -0.620 -3.933 -0.216; H 0.694 -3.526 1.150; H 3.561 -3.799 0.177; H 2.757 -4.873 1.336; H 2.205 -4.805 -0.342; H 3.211 -1.987 1.873; H 1.593 -1.452 2.292; H 2.208 -2.981 2.937"}}, "rates": {"method": "Transition-state theory for this one path, with no tunnelling or recrossing. It's capped where the step or its reverse would outrun the collisions of hard spheres 5 Å across. It's the forward rate alone, in the high-pressure limit, so a small molecule at a reactor's pressure can be far slower, and a surface far faster. The rates aren't checked against measurements, and an error of 10 kJ/mol changes one 8-fold at 300 °C. The methods share their entropies, whose error can be tenfold too, and isn't in the spread.", "200 °C": {"log10_of_the_rate_per_s": {"ωB97M-V": -8.0, "PBE0-D3(BJ)": -7.7, "r²SCAN-D4": -7.0, "ωB97M(2)": -7.8}, "spread_across_methods_in_powers_of_ten": 0.9, "in_ωB97M-V": {"set_by": "the saddle", "ΔH_kJ_per_mol": 194, "log10_of_the_prefactor_of_exp(−ΔH/RT)_per_s": 13.5}}, "300 °C": {"log10_of_the_rate_per_s": {"ωB97M-V": -4.2, "PBE0-D3(BJ)": -3.9, "r²SCAN-D4": -3.4, "ωB97M(2)": -4.1}, "spread_across_methods_in_powers_of_ten": 0.8, "in_ωB97M-V": {"set_by": "the saddle", "ΔH_kJ_per_mol": 194, "log10_of_the_prefactor_of_exp(−ΔH/RT)_per_s": 13.6}}, "400 °C": {"log10_of_the_rate_per_s": {"ωB97M-V": -1.5, "PBE0-D3(BJ)": -1.3, "r²SCAN-D4": -0.8, "ωB97M(2)": -1.4}, "spread_across_methods_in_powers_of_ten": 0.6, "in_ωB97M-V": {"set_by": "the saddle", "ΔH_kJ_per_mol": 194, "log10_of_the_prefactor_of_exp(−ΔH/RT)_per_s": 13.6}}}, "species": [{"species": "Ti(NiPr2)4", "name": "tetrakis(diisopropylamido)titanium", "formula": "C24H56N4Ti", "spin": "singlet", "starts_relaxed": {"by the learned potential": 72, "by DFT, until clearly higher": 1}, "in_PBE0-D3(BJ)": {"bonds_to_the_centre": [{"ligand": "NiPr2", "count": 2, "distances_Å": {"Ti–N": 1.939}, "bond_order": 0.95, "relaxed_force_constant_N_per_m": 264, "ligand's_intrinsic_charge_e": -0.34}, {"ligand": "NiPr2", "count": 2, "distances_Å": {"Ti–N": 1.928}, "bond_order": 0.95, "relaxed_force_constant_N_per_m": 266, "ligand's_intrinsic_charge_e": -0.33}], "angles_degrees": {"N–Ti–N": [103, 104, 107, 113, 115]}, "centre's_charge_e": {"intrinsic": 1.33, "Bader": 2.12}, "dipole_moment_D": 0.09, "highest_filled_level_eV": -5.56, "orbital_gap_eV": 4.9, "zero_point_energy_kJ_per_mol": 2057.2, "entropy_at_298_K_J_per_mol_K": 912, "strongest_harmonic_infrared_bands_[cm⁻¹,km/mol]": [[1234, 196], [3049, 223], [3057, 208], [3120, 227], [3128, 198]], "atoms_Å": "Ti 0.000 0.000 0.000; C -1.903 1.283 3.226; C -2.153 0.861 1.772; C -3.661 0.797 1.539; N -1.391 -0.301 1.318; C -1.801 -1.647 1.720; C -3.000 -2.210 0.952; C -1.996 -1.850 3.219; H -2.193 2.328 3.362; H -0.856 1.180 3.502; H -2.492 0.690 3.925; H -1.790 1.687 1.147; H -4.143 0.121 2.247; H -4.096 1.788 1.691; H -3.905 0.470 0.530; H -0.965 -2.286 1.437; H -3.947 -1.774 1.266; H -3.065 -3.289 1.116; H -2.886 -2.041 -0.120; H -2.084 -2.918 3.431; H -2.904 -1.371 3.586; H -1.149 -1.459 3.785; C -3.188 1.724 -1.816; C -2.068 0.691 -1.942; C -2.049 0.171 -3.386; N -0.770 1.094 -1.405; C -0.181 2.374 -1.799; C -0.780 3.600 -1.104; C -0.091 2.616 -3.303; H -3.065 2.532 -2.538; H -4.149 1.247 -2.025; H -3.233 2.157 -0.819; H -2.373 -0.157 -1.315; H -1.169 -0.437 -3.584; H -2.937 -0.440 -3.569; H -2.060 0.985 -4.109; H 0.848 2.327 -1.442; H -0.119 4.459 -1.244; H -0.879 3.426 -0.032; H -1.759 3.873 -1.496; H 0.338 1.756 -3.818; H 0.549 3.481 -3.493; H -1.065 2.830 -3.746; C 1.758 1.278 3.105; C 1.266 1.893 1.796; C 1.759 3.329 1.647; N 1.495 1.048 0.621; C 2.746 1.262 -0.097; C 2.793 0.475 -1.398; C 4.016 0.964 0.699; H 1.455 1.899 3.952; H 1.330 0.285 3.241; H 2.843 1.182 3.134; H 0.180 1.973 1.899; H 2.848 3.399 1.654; H 1.388 3.925 2.483; H 1.393 3.782 0.725; H 2.795 2.325 -0.376; H 1.919 0.662 -2.023; H 2.836 -0.596 -1.208; H 3.679 0.760 -1.967; H 4.041 -0.076 1.028; H 4.891 1.136 0.067; H 4.117 1.600 1.577; C 0.725 -2.191 -3.001; C -0.140 -2.309 -1.748; C -0.704 -3.719 -1.603; N 0.499 -1.783 -0.539; C 1.259 -2.736 0.261; C 2.472 -3.352 -0.436; C 1.713 -2.133 1.581; H 1.051 -1.160 -3.140; H 0.154 -2.490 -3.884; H 1.614 -2.819 -2.951; H -1.009 -1.670 -1.929; H 0.079 -4.477 -1.536; H -1.310 -3.955 -2.480; H -1.341 -3.805 -0.723; H 0.589 -3.572 0.515; H 3.187 -2.583 -0.736; H 2.981 -4.032 0.251; H 2.199 -3.924 -1.321; H 2.451 -1.349 1.422; H 0.884 -1.694 2.138; H 2.162 -2.909 2.204"}}, {"species": "TiH(NiPr2)3", "name": "tris(diisopropylamido)hydridotitanium", "formula": "C18H43N3Ti", "spin": "singlet", "starts_relaxed": {"by the learned potential": 60, "by DFT, until clearly higher": 2}, "in_PBE0-D3(BJ)": {"bonds_to_the_centre": [{"ligand": "H", "count": 1, "distances_Å": {"Ti–H": 1.737}, "bond_order": 0.79, "relaxed_force_constant_N_per_m": 153, "ligand's_intrinsic_charge_e": -0.37}, {"ligand": "NiPr2", "count": 1, "distances_Å": {"Ti–N": 1.885}, "bond_order": 1.04, "relaxed_force_constant_N_per_m": 314, "ligand's_intrinsic_charge_e": -0.26}, {"ligand": "NiPr2", "count": 1, "distances_Å": {"Ti–N": 1.902}, "bond_order": 1.01, "relaxed_force_constant_N_per_m": 294, "ligand's_intrinsic_charge_e": -0.29}, {"ligand": "NiPr2", "count": 1, "distances_Å": {"Ti–N": 1.919}, "bond_order": 0.95, "relaxed_force_constant_N_per_m": 278, "ligand's_intrinsic_charge_e": -0.33}], "angles_degrees": {"H–Ti–N": [107, 108, 109], "N–Ti–N": [109, 112]}, "centre's_charge_e": {"intrinsic": 1.24, "Bader": 2.05}, "dipole_moment_D": 1.6, "highest_filled_level_eV": -5.61, "orbital_gap_eV": 4.63, "zero_point_energy_kJ_per_mol": 1552.5, "entropy_at_298_K_J_per_mol_K": 784, "strongest_harmonic_infrared_bands_[cm⁻¹,km/mol]": [[1640, 280], [3043, 145], [3052, 169], [3120, 200], [3142, 164]], "atoms_Å": "Ti 0.000 0.000 0.000; H 1.690 -0.226 0.332; C -2.320 2.262 -1.862; C -0.801 2.291 -1.981; C -0.338 1.640 -3.274; N -0.174 1.690 -0.816; C 0.612 2.588 0.030; C -0.187 3.773 0.561; C 1.897 3.048 -0.649; H -2.651 2.796 -0.970; H -2.792 2.724 -2.733; H -2.677 1.233 -1.791; H -0.498 3.343 -2.025; H -0.792 2.128 -4.139; H 0.747 1.702 -3.369; H -0.616 0.587 -3.285; H 0.921 1.992 0.909; H -0.430 4.476 -0.239; H 0.392 4.319 1.308; H -1.119 3.445 1.019; H 1.676 3.623 -1.552; H 2.480 3.688 0.017; H 2.504 2.188 -0.928; C 0.967 -3.323 -0.923; C 0.292 -2.322 -1.858; C 1.351 -1.577 -2.660; N -0.592 -1.396 -1.148; C -2.020 -1.694 -1.201; C -2.401 -3.021 -0.555; C -2.594 -1.612 -2.614; H 0.242 -3.834 -0.290; H 1.514 -4.075 -1.498; H 1.680 -2.808 -0.276; H -0.316 -2.892 -2.569; H 0.901 -0.950 -3.428; H 2.031 -2.282 -3.143; H 1.950 -0.938 -2.004; H -2.510 -0.902 -0.621; H -3.486 -3.145 -0.552; H -2.047 -3.068 0.474; H -1.975 -3.863 -1.105; H -2.201 -2.404 -3.255; H -3.679 -1.727 -2.585; H -2.364 -0.655 -3.080; C 0.708 0.107 3.536; C -0.402 -0.684 2.846; C 0.104 -2.075 2.494; N -0.936 0.013 1.675; C -2.193 0.722 1.887; C -3.370 -0.231 2.091; C -2.154 1.737 3.027; H 1.572 0.186 2.872; H 1.027 -0.390 4.455; H 0.381 1.115 3.789; H -1.218 -0.813 3.566; H -0.689 -2.687 2.067; H 0.922 -2.019 1.770; H 0.493 -2.578 3.382; H -2.384 1.278 0.963; H -3.447 -0.945 1.271; H -4.308 0.324 2.154; H -3.263 -0.799 3.018; H -1.326 2.436 2.911; H -3.085 2.308 3.054; H -2.046 1.242 3.995"}}, {"species": "iPrN=CMe2", "name": "N-isopropyl-2-propanimine", "formula": "C6H13N", "smiles": "CC(C)=NC(C)C", "spin": "singlet"}], "run_times": ["search over shapes, conformers and spins, with the learned potential OrbMol-v2, 3 runs (20 to 85 atoms): 51 to 1,726 s each on 4 vCPUs (AMD EPYC, Intel Xeon).", "PBE0-D3(BJ) relaxations and vibrations, in the DFT code (85 atoms): 99 s on one H200.", "single points in four functionals, with PBE0's charges and bond orders, in the DFT code, 2 runs (85 atoms): 67 to 88 s each on one H200.", "PBE0-D3(BJ) relaxations and vibrations, in the DFT code (65 atoms): 882 s on 32 vCPUs (AMD EPYC).", "single points in four functionals, with PBE0's charges and bond orders, in the DFT code (65 atoms): 451 s on 32 vCPUs (AMD EPYC).", "PBE0-D3(BJ) relaxations and vibrations, in the DFT code (20 atoms): 37 s on 8 vCPUs (AMD EPYC).", "single points in four functionals, with PBE0's charges and bond orders, in the DFT code (20 atoms): 65 s on 8 vCPUs (AMD EPYC).", "search for the saddle point, with the learned potential OrbMol-v2 (85 atoms): 6,578 s on 4 vCPUs (AMD EPYC).", "PBE0-D3(BJ) saddle search and vibrations, in the DFT code (85 atoms): 216 s on one H200."]}